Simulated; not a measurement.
{"formula": "BaH2", "space_group": "Pnma", "property": "infrared spectrum", "method": {"name": "r²SCAN, from the harmonic vibrations at Γ and the Born charges", "program": "dft", "known_error": "In our tests of r²SCAN on 200 measured infrared and Raman lines of 41 crystals, half of the frequencies were within 1.6% and nine in ten within 7%, soft ones worst, but no intensity was compared with a measurement."}, "notes": ["By symmetry, the optical modes are 6Ag + 3B1g + 6B2g + 3B3g, seen in Raman spectra alone; 5B1u + 2B2u + 5B3u, seen in infrared spectra alone; and 3Au, seen in neither.", "Only a few kinds of bond are examined in naming a mode's motion, so it may also stretch others.", "The lines are at their harmonic, transverse frequencies. Stability away from Γ wasn't calculated. Intensities are areas, averaged over directions and for a mole of the formula as it's written. A relative one has the largest as 100, and is null where symmetry forbids the line. Brackets give the direction of the field that is absorbed. Only the main shares of the kinetic energy are given.", "The remaining notes are on the crystal's structure and ground state.", "The gap in r²SCAN is typically 20 to 30% too narrow, by our tests."], "caution": "Some of these results are doubtful; see the notes after them.", "values": {"infrared_active_lines": 12, "strongest_line_cm-1": 526, "its_intensity_km_per_mol": 1700, "total_intensity_km_per_mol": 6760, "highest_polar_longitudinal_frequency_cm-1": 1027, "lines": [{"frequency_cm-1": 58, "symmetry": "Au", "relative_intensity": null, "raman_active": false, "kinetic_energy": "Ba 99%"}, {"frequency_cm-1": 67, "symmetry": "B3g", "relative_intensity": null, "raman_active": true, "kinetic_energy": "Ba 100%"}, {"frequency_cm-1": 68, "symmetry": "Ag", "relative_intensity": null, "raman_active": true, "kinetic_energy": "Ba 99%"}, {"frequency_cm-1": 84, "symmetry": "B1g", "relative_intensity": null, "raman_active": true, "kinetic_energy": "Ba 100%"}, {"frequency_cm-1": 87, "symmetry": "B1u (∥ c)", "relative_intensity": 0, "raman_active": false, "kinetic_energy": "Ba 100%"}, {"frequency_cm-1": 92, "symmetry": "Ag", "relative_intensity": null, "raman_active": true, "kinetic_energy": "Ba 100%"}, {"frequency_cm-1": 109, "symmetry": "B2g", "relative_intensity": null, "raman_active": true, "kinetic_energy": "Ba 100%"}, {"frequency_cm-1": 112, "symmetry": "B3u (∥ a)", "relative_intensity": 0, "raman_active": false, "kinetic_energy": "Ba 99%"}, {"frequency_cm-1": 125, "symmetry": "B2g", "relative_intensity": null, "raman_active": true, "kinetic_energy": "Ba 100%"}, {"frequency_cm-1": 500, "symmetry": "B1u (∥ c)", "relative_intensity": 93, "raman_active": false, "kinetic_energy": "H 99%", "motion": "stretches Ba–H"}, {"frequency_cm-1": 506, "symmetry": "B3u (∥ a)", "relative_intensity": 35, "raman_active": false, "kinetic_energy": "H 99%", "motion": "stretches Ba–H"}, {"frequency_cm-1": 526, "symmetry": "B2u (∥ b)", "relative_intensity": 100, "raman_active": false, "kinetic_energy": "H 99%", "motion": "stretches Ba–H"}, {"frequency_cm-1": 529, "symmetry": "Au", "relative_intensity": null, "raman_active": false, "kinetic_energy": "H 100%", "motion": "stretches Ba–H"}, {"frequency_cm-1": 546, "symmetry": "Ag", "relative_intensity": null, "raman_active": true, "kinetic_energy": "H 100%", "motion": "stretches Ba–H"}, {"frequency_cm-1": 550, "symmetry": "B1g", "relative_intensity": null, "raman_active": true, "kinetic_energy": "H 100%", "motion": "stretches Ba–H"}, {"frequency_cm-1": 569, "symmetry": "B3u (∥ a)", "relative_intensity": 75, "raman_active": false, "kinetic_energy": "H 99%"}, {"frequency_cm-1": 582, "symmetry": "Ag", "relative_intensity": null, "raman_active": true, "kinetic_energy": "H 100%"}, {"frequency_cm-1": 586, "symmetry": "B3g", "relative_intensity": null, "raman_active": true, "kinetic_energy": "H 100%", "motion": "stretches Ba–H"}, {"frequency_cm-1": 622, "symmetry": "B1u (∥ c)", "relative_intensity": 8, "raman_active": false, "kinetic_energy": "H 100%"}, {"frequency_cm-1": 623, "symmetry": "B2g", "relative_intensity": null, "raman_active": true, "kinetic_energy": "H 100%", "motion": "stretches Ba–H"}, {"frequency_cm-1": 695, "symmetry": "B2g", "relative_intensity": null, "raman_active": true, "kinetic_energy": "H 100%"}, {"frequency_cm-1": 705, "symmetry": "B3u (∥ a)", "relative_intensity": 18, "raman_active": false, "kinetic_energy": "H 100%"}, {"frequency_cm-1": 753, "symmetry": "B2g", "relative_intensity": null, "raman_active": true, "kinetic_energy": "H 100%"}, {"frequency_cm-1": 772, "symmetry": "Ag", "relative_intensity": null, "raman_active": true, "kinetic_energy": "H 100%"}, {"frequency_cm-1": 775, "symmetry": "Au", "relative_intensity": null, "raman_active": false, "kinetic_energy": "H 100%"}, {"frequency_cm-1": 806, "symmetry": "B1g", "relative_intensity": null, "raman_active": true, "kinetic_energy": "H 100%"}, {"frequency_cm-1": 824, "symmetry": "B2u (∥ b)", "relative_intensity": 29, "raman_active": false, "kinetic_energy": "H 100%"}, {"frequency_cm-1": 842, "symmetry": "B3g", "relative_intensity": null, "raman_active": true, "kinetic_energy": "H 100%"}, {"frequency_cm-1": 843, "symmetry": "Ag", "relative_intensity": null, "raman_active": true, "kinetic_energy": "H 100%", "motion": "stretches Ba–H"}, {"frequency_cm-1": 856, "symmetry": "B1u (∥ c)", "relative_intensity": 20, "raman_active": false, "kinetic_energy": "H 100%", "motion": "stretches Ba–H"}, {"frequency_cm-1": 888, "symmetry": "B1u (∥ c)", "relative_intensity": 19, "raman_active": false, "kinetic_energy": "H 100%", "motion": "stretches Ba–H"}, {"frequency_cm-1": 945, "symmetry": "B2g", "relative_intensity": null, "raman_active": true, "kinetic_energy": "H 100%", "motion": "stretches Ba–H"}, {"frequency_cm-1": 979, "symmetry": "B3u (∥ a)", "relative_intensity": 0, "raman_active": false, "kinetic_energy": "H 100%", "motion": "stretches Ba–H"}]}, "structure": {"cell": {"a": 6.806, "b": 4.147, "c": 7.867}, "sites": [["Ba", "4c", 0.2394, 0.25, 0.1136], ["H", "4c", 0.3545, 0.25, 0.4292], ["H", "4c", 0.4712, 0.25, 0.8197]], "relaxed_in": "r²SCAN", "starting_structure": "a measured one from the Crystallography Open Database"}, "ground_state": {"method": "r²SCAN", "program": "dft", "energy_above_hull_meV_per_atom": 0, "magnetic_order": "none"}, "notes_on_the_results": {"notes": ["The second strongest line, at 500 cm⁻¹, is 93% as strong as the strongest, so a small error could make them change places.", "The Born charges, as means over directions and each element's atoms, are 2.14 for Ba and −1.07 for H.", "The remaining notes are on the crystal's structure and ground state.", "Learned potentials relaxed some other structures of this formula and put them higher, and DFT didn't calculate them, so one may still be lower."]}, "run_times": {"this_property": ["r²SCAN DFPT Γ-point phonons, permittivity and Born charges with their ground state (12 atoms, 54 k-points, further k-points of its own for the field's response): 19 s on 16 vCPUs (Intel Xeon)."]}}